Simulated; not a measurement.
{"formula": "Li2AgPtCl8", "space_group": "P-1", "property": "effective masses", "method": {"name": "r²SCAN without spin–orbit coupling or phonons, as the bare bands' conductivity masses, averaged over each edge's carriers at 300 K", "program": "The DFT code and BoltzTraP2 26.3.1", "known_error": "We have no test on magnets, whose masses depend strongly on the functional."}, "notes": ["A carrier's mass is the harmonic mean over directions.", "The distance to the next band is the least at one k-point, among the states within 0.1 eV of the edge.", "Spin–orbit coupling on its heavy atoms can change the masses markedly.", "The moments are held in their order, which a real crystal may have lost at 300 K. Another order, even of nearly the same energy, can halve or double a heavy mass.", "Values are capped at 50 mₑ. A heavier mass is only rough, and the interpolation's noise can make it far too light.", "The remaining notes are on the crystal's structure and ground state.", "r²SCAN can choose the wrong magnetic order, or give one to a crystal that really has none."], "caution": "Some of these results are doubtful; see the notes after them.", "structure": {"cell": {"a": 6.066, "b": 6.326, "c": 7.669, "alpha": 83.43, "beta": 81.71, "gamma": 77.76}, "sites": [["Li", "2i", 0.4326, 0.4456, 0.2537], ["Ag", "1a", 0, 0, 0], ["Pt", "1b", 0, 0, 0.5], ["Cl", "2i", 0.1802, 0.1373, 0.6969], ["Cl", "2i", 0.2256, 0.1449, 0.2632], ["Cl", "2i", 0.2707, 0.6752, 0.5105], ["Cl", "2i", 0.2936, 0.6759, 0.9988]], "relaxed_in": "r²SCAN", "starting_structure": "a calculated one from the Alexandria database"}, "values": {"electron_mass_mₑ": 1.3, "electron_masses_by_direction_mₑ": {"along [1−10]": 0.44, "along c": 24, "at 9° from [110]": "over 50"}, "electron_density_of_states_mass_mₑ": 5.7, "effective_density_of_conduction_states_at_300_K_per_cm3": 3.4e+20, "distance_to_the_next_conduction_band_of_its_spin_eV": 0.67, "hole_mass_mₑ": 0.67, "hole_masses_by_direction_mₑ": {"along [1−10]": 0.23, "along c": 9.1, "at 9° from [110]": "over 50"}, "hole_density_of_states_mass_mₑ": 3.4, "effective_density_of_valence_states_at_300_K_per_cm3": 1.6e+20, "distance_to_the_next_valence_band_of_its_spin_eV": 0.62}, "ground_state": {"method": "r²SCAN", "program": "dft", "energy_above_hull_meV_per_atom": 56, "magnetic_order": "antiferromagnetic"}, "notes_on_the_results": {"notes": ["Electrons: 0.44 mₑ along [1−10], 23.9 along c and 88 at 9° from [110], with a harmonic mean of 1.30. Their density-of-states mass, with all bands and valleys, is 5.69 mₑ. At the edge's own wavevector, the next band of its spin lies 1.05 eV higher. Among the states within 0.1 eV of the edge, that vertical distance falls to about 0.67 eV.", "Holes: 0.23 mₑ along [1−10], 9.09 along c and 53 at 9° from [110], with a harmonic mean of 0.67. Their density-of-states mass, with all bands and valleys, is 3.37 mₑ. At the edge's own wavevector, the next band of its spin lies 0.75 eV lower. Among the states within 0.1 eV of the edge, that vertical distance falls to about 0.62 eV.", "The gap of these bands, 0.40 eV, is well under HSE06's, 1.36, so a light band's mass is probably too light.", "The magnetic cell is twice as large as the crystal's primitive cell. That folds the bands, so the next band can be the same one, brought from another wavevector.", "The remaining notes are on the crystal's structure and ground state.", "Against the structure on which the magnetic orders were first compared, the lowest one's relaxation shifts atoms by up to 0.06 Å.", "In r²SCAN, a gap as narrow as this crystal's is often half the real one, or less."]}, "run_times": {"this_property": ["r²SCAN single point with band energies, 6 runs (24 atoms, 160 k-points, spin-polarised): from 51 s (bands at 21 k-points) to 3.4 min (bands at 320 k-points) on 16 vCPUs (Intel Xeon), summing to 12 min.", "BoltzTraP2, band interpolation and Boltzmann transport (24 atoms, 4 bands, 567 irreducible k-points): 21 s on 4 vCPUs (AMD EPYC).", "Together these used 3.2 vCPU-hours."]}}